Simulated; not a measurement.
{"formula": "Zr12InSn3", "space_group": "P4/mmm", "property": "Mössbauer parameters", "of": {"nucleus": "119Sn"}, "method": {"name": "r²SCAN", "program": "dft", "known_error": "In our tests its isomer shifts missed 27 measured ones by 0.12 mm/s on average, and its splittings were typically a quarter off, and too large for tin(II)."}, "notes": ["The parameters are for atoms at rest. Velocities are for the γ ray of 23.87 keV. The splitting has the sign of eQVzz, for the excited level's tabulated quadrupole moment Q of −132 mb (Stone, IAEA, INDC(NDS)-0833, 2021). A site's number counts its element's sites in the structure's order.", "The isomer shift is against CaSnO₃ or SnO₂, from the density at the nucleus by a straight line that is fitted to the measured shifts of 27 sites. How well it ranks similar crystals hasn't been tested.", "Spin–orbit coupling is left out, which can move the gradients at and beside In and Sn. In our tests it moved some heavy elements' by next to nothing, and Bi's in Bi₂Se₃ by over half."], "values": {"sites": {"Sn1": {"isomer_shift_mm_per_s": 1.46, "quadrupole_splitting_mm_per_s": 0.05, "Vzz_1e21_V_per_m2": -0.54, "asymmetry": 0, "Vzz_axis": "along c"}, "Sn2": {"isomer_shift_mm_per_s": 1.47, "quadrupole_splitting_mm_per_s": 0.0, "Vzz_1e21_V_per_m2": -0.01, "asymmetry": 0, "Vzz_axis": "along c"}}, "mean_isomer_shift_mm_per_s": 1.47}, "structure": {"cell": {"a": 4.468, "c": 17.853}, "sites": [["Zr", "1a", 0, 0, 0], ["Zr", "1b", 0, 0, 0.5], ["Zr", "2g", 0, 0, 0.2489], ["Zr", "4i", 0, 0.5, 0.1251], ["Zr", "4i", 0, 0.5, 0.3743], ["In", "1c", 0.5, 0.5, 0], ["Sn", "1d", 0.5, 0.5, 0.5], ["Sn", "2h", 0.5, 0.5, 0.2505]], "relaxed_in": "r²SCAN", "starting_structure": "a guess, made by putting other elements into another crystal's structure, and relaxing or resizing it with learned potentials"}, "ground_state": {"method": "r²SCAN", "program": "dft", "energy_above_hull_meV_per_atom": 22, "magnetic_order": "none"}, "notes_on_the_results": {"notes": ["At Sn1, a coarser mesh of k-points changes the quadrupole splitting by 0.01 mm/s.", "By Löwdin's projections, Sn1's valence shell holds 1.30 s and 3.26 p electrons, of which the p orbital along the axis of Vzz holds 1.09 electrons, and the two across it 1.08 each on average; Sn2's valence shell holds 1.29 s and 3.22 p electrons, of which the p orbital along the axis of Vzz holds 1.07 electrons, and the two across it 1.07 each on average. These counts move charge from anions to cations, so they compare only between sites with like neighbours, and to about 0.03 electron. In our tests an imbalance of under 0.2 electron followed the gradient poorly. In a few test crystals an s electron was worth about +3.6 mm/s of shift, and a p electron −0.4."]}, "run_times": {"this_property": ["r²SCAN single point with electric field gradients (16 atoms, 588 k-points): 16 s on 16 vCPUs (AMD EPYC).", "r²SCAN single point with electric field gradients (16 atoms, 256 k-points): 34 s on 4 vCPUs (AMD EPYC).", "r²SCAN single point (16 atoms, 676 k-points): 30 s on 16 vCPUs (AMD EPYC).", "Together these used 15 vCPU-minutes."]}}